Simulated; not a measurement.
{"formula": "Cd", "space_group": "P6_3/mmc", "property": "relaxed structure and ground state", "method": {"name": "r²SCAN+rVV10", "program": "dft", "in_general": "The crystal is relaxed with density functional theory in a plane-wave PAW code, using r²SCAN+rVV10, with spin. That is r²SCAN, a meta-GGA functional, with the nonlocal rVV10 term for dispersion forces. DFT starts from a learned potential's guess (PET-MAD or PET-OMat) where that lies near the starting structure, and from the starting structure too where the guess goes far. A few collinear magnetic orders are tried wherever a moment survives, and the relaxation keeps the starting symmetry unless such an order lowers it. All this is at 0 K, for perfectly ordered crystals, without zero-point energy, spin–orbit coupling or a Hubbard U."}, "structure": {"cell": {"a": 2.948, "c": 5.69}, "sites": [["Cd", "2c", "1/3", "2/3", 0.25]], "relaxed_in": "r²SCAN+rVV10", "starting_structure": "a measured one from the Crystallography Open Database", "before_relaxation": {"space_group": "P6_3/mmc", "cell": {"a": 2.979, "c": 5.618}, "sites": [["Cd", "2c", "1/3", "2/3", 0.25]]}}, "values": {"volume_Å3_per_atom": 21.41, "density_g_per_cm3": 8.72, "formation_energy_eV_per_atom": 0.001, "cohesive_energy_eV_per_atom": 1.33, "band_gap_eV": 0.0, "magnetic_order": "none"}, "measured": ["Measured at an unlisted temperature: a = 2.979 Å and c = 5.618 Å (Wyckoff, Crystal Structures, volume 1, 1963; COD 9008490). The relaxed volume is 0.8% smaller."], "notes_on_the_results": {"notes": ["Relaxed Cd: space group P6_3/mmc, 2 atoms in the primitive cell, 21.41 Å³ per atom, 8.72 g/cm³", "Neighbours: Cd has 12 Cd (6 at 2.95 and 6 at 3.32 Å) [anticuboctahedron].", "Formation energy: 0.001 eV per atom, from hcp Cd (space group P6_3/mmc).", "Magnetism: no moments. No lower state came from starting with parallel spins.", "Band gap (r²SCAN+rVV10): none, so it is a metal. The density of states at the Fermi level, averaged over about 0.1 eV, is 0.22 per eV per atom."]}, "run_times": {"this_calculation": ["r²SCAN+rVV10 single point, 3 runs (2 atoms): from 2 s (1,372 k-points, light settings) to 6 s (1,372 k-points, spin-polarised, light settings) on 4 vCPUs (AMD EPYC), summing to 12 s.", "r²SCAN+rVV10 relaxation (2 atoms, 2,601 k-points, 9 steps): 22 s on 4 vCPUs (AMD EPYC).", "r²SCAN+rVV10 relaxation (2 atoms, 6,348 k-points, 10 steps): 16 s on 16 vCPUs (AMD EPYC).", "r²SCAN+rVV10 single point with band energies (2 atoms, 1,183 k-points, bands at 372 k-points): 4 s on 4 vCPUs (AMD EPYC).", "Together these used 6.8 vCPU-minutes."]}}